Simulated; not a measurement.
{"formula": "Ba2Sr2Fe4O11", "space_group": "Cmmm", "property": "lattice thermal conductivity", "of": {"temperature_K": 300}, "method": {"name": "the phonons' Boltzmann equation with three-phonon, four-phonon and isotope scattering but none by electrons or spins, and wave-like tunnelling between branches, on forces from r²SCAN+U", "program": "The DFT code, phono3py 4.13 and FourPhonon 1.3, with our own scripts for the force constants", "known_error": "In our test on six metals, against the lattice's part in published calculations that have the electrons' scattering, three came within 15% and three were about 2 to 4 times too high, and four carbides and nitrides that we checked for their high values were 4 to 9 times too high."}, "notes": ["Ba and Sr are ordered here on sites with like surroundings, over which a real sample may mix them at random. The conductivity is the ordered model's. Scattering by disorder is left out, so the disordered alloy's may be several times lower, above all where it mixes unlike masses.", "The conductivity is a mean over directions, for the perfect lattice as it is at 0 K, whether or not that survives to this temperature.", "The force constants were fitted to the forces in 38 randomly displaced supercells, without the long-range forces of Born charges, which need a gap.", "The forces are those of the antiferromagnetic state that was calculated, at 0 K. Heat that the spins carry is left out, and so is their scattering of phonons. That scattering would lower the lattice's part, above all where the spins are disordered.", "The strongest bonds set the cubic forces' share, which says little of a loosely held atom.", "The carriers' medians are weighted by the heat that each mode carries, and that of the free path needn't be the product of the other two. These medians follow whichever modes still carry the heat, so more scattering can raise them.", "Branches are counted from the lowest at each wavevector.", "The phonons' mesh has 390 wavevectors, and a listed mode's share of the heat is that of all its equivalent wavevectors together. The modes nearest Γ also stand for the longer waves that the mesh misses, so their shares, and those of the lowest frequencies, depend on the mesh.", "Tunnelling between branches is in the conductivity, and is left out of the shares of the heat and of the medians.", "An element's sites are numbered in the order in which the structure lists them.", "The heat capacity and the diffusivity too are the vibrations' alone.", "The supercells' electrons are smeared by 0.2 eV, which weakens any anomaly that comes from the Fermi surface.", "Wavevectors q are in the reciprocal axes of the conventional cell. After ≡ comes the shortest equivalent one.", "The remaining notes are on the crystal's structure and ground state.", "r²SCAN+U can choose the wrong magnetic order, or give one to a crystal that really has none."], "caution": "Some of these results are doubtful; see the notes after them.", "values": {"conductivity_W_per_m_K": 3.8, "conductivity_by_axis_W_per_m_K": {"a": 3.3, "b": 3.3, "c": 4.7}, "isotopically_pure_conductivity_W_per_m_K": 3.8, "conductivity_in_100_nm_grains_W_per_m_K": 2.8, "conductivity_by_axis_within_one_100_nm_grain_W_per_m_K": {"a": 2.6, "b": 2.3, "c": 3.7}, "frequency_below_which_heat_is_carried_in_100_nm_grains_cm-1": {"50%": 85, "90%": 339}, "percent_of_heat_by_the_lowest_three_branches_in_100_nm_grains": 53, "lattice_thermal_diffusivity_mm2_per_s": 1.4, "isochoric_heat_capacity_MJ_per_m3_K": 2.73, "heat_carriers": {"median_free_path_nm": 24, "median_speed_km_per_s": 3.4, "median_lifetime_ps": 6.1, "percent_of_heat_capacity_that_carries_half_the_heat": 0.56}, "frequency_below_which_heat_is_carried_cm-1": {"50%": 60, "90%": 294}, "percent_of_heat_by_frequency_cm-1": {"0 to 50": 39, "50 to 100": 29, "100 to 150": 7, "150 to 200": 5, "200 to 250": 6, "250 to 300": 4, "300 to 350": 3, "350 to 400": 2, "over 400": 4}, "percent_of_heat_by_branch": {"1": 18, "2": 30, "3": 18, "4": 2, "5": 2, "6": 1, "7 to 57": 29}, "modes_that_carry_the_most_heat": [{"branch": 3, "at": "q = (0, 1/3, 0)", "equivalent_wavevectors": 2, "frequency_cm-1": 43, "speed_km_per_s": 5.8, "lifetime_ps": 30, "percent_of_heat": 5.0}, {"branch": 2, "at": "q = (0, 0, 1/13)", "equivalent_wavevectors": 2, "frequency_cm-1": 29, "speed_km_per_s": 4.2, "lifetime_ps": 57, "percent_of_heat": 4.3}, {"branch": 2, "at": "q = (1/5, 0, 0)", "equivalent_wavevectors": 2, "frequency_cm-1": 36, "speed_km_per_s": 4.2, "lifetime_ps": 40, "percent_of_heat": 4.1}, {"branch": 3, "at": "q = (0, 1/3, 1/13)", "equivalent_wavevectors": 4, "frequency_cm-1": 60, "speed_km_per_s": 5.7, "lifetime_ps": 12, "percent_of_heat": 3.0}, {"branch": 2, "at": "q = (1/5, 1/3, 0)", "equivalent_wavevectors": 4, "frequency_cm-1": 45, "speed_km_per_s": 3.9, "lifetime_ps": 21, "percent_of_heat": 2.9}, {"branch": 3, "at": "q = (0, 0, 1/13)", "equivalent_wavevectors": 2, "frequency_cm-1": 41, "speed_km_per_s": 6.1, "lifetime_ps": 16, "percent_of_heat": 2.5}, {"branch": 2, "at": "q = (0, 1/3, 1/13)", "equivalent_wavevectors": 4, "frequency_cm-1": 38, "speed_km_per_s": 3.8, "lifetime_ps": 20, "percent_of_heat": 2.4}, {"branch": 2, "at": "q = (1/5, 1/3, 1/13)", "equivalent_wavevectors": 8, "frequency_cm-1": 47, "speed_km_per_s": 3.4, "lifetime_ps": 13, "percent_of_heat": 2.4}], "heat_capacity_weighted_anharmonic_linewidth_percent_of_frequency": 3.1, "cubic_forces_at_classical_thermal_displacements_percent_of_harmonic": 17, "four_phonon_percent_of_heat_carrying_phonons_scattering": 7, "tunnelling_percent_of_conductivity": 16}, "structure": {"cell": {"a": 7.928, "b": 15.663, "c": 3.902}, "sites": [["Ba", "4e", 0.25, 0.25, 0], ["Sr", "4g", 0.2653, 0, 0], ["Fe", "4j", 0, 0.1295, 0.5], ["Fe", "4j", 0, 0.3776, 0.5], ["O", "2c", 0.5, 0, 0.5], ["O", "4i", 0, 0.1066, 0], ["O", "4i", 0, 0.3788, 0], ["O", "4j", 0, 0.2522, 0.5], ["O", "8q", 0.236, 0.1142, 0.5]], "relaxed_in": "r²SCAN+U (U = 2.5 eV on Fe)", "starting_structure": "a guess, made by putting other elements into another crystal's structure, and relaxing or resizing it with learned potentials"}, "ground_state": {"method": "r²SCAN+U", "program": "dft", "energy_above_hull_meV_per_atom": 12, "magnetic_order": "antiferromagnetic"}, "notes_on_the_results": {"notes": ["In r²SCAN+U the crystal has no gap, or one of under 0.1 eV. Heat that electrons carry, which is most of a good metal's, is left out, and so is their scattering of phonons. In our test, InAs, InSb and black phosphorus, whose calculated gaps are under 0.1 eV, came within 13% of their measured conductivities. Cu, TiC and θ-TaN came within 15% of the lattice's part in published calculations that have that scattering, but W was 4 times as high. Al was about 2 to 3.5 times as high as published even without it. TiN, HfN, TaC and NbC, which were checked for their high values, were 4 to 9 times as high as published lattice parts.", "The conductivity would be 7% higher without four-phonon scattering, and unchanged in the relaxation-time approximation.", "Our own correction for the longest sound waves, which phono3py's mesh samples poorly, gives 14% of the conductivity.", "The grains' walls are taken to scatter every phonon. The conductivity in grains includes 0.60 W/(m K) of tunnelling, which was calculated again with the walls' scattering added to the modes' widths. The values by axis within one grain include tunnelling.", "Tunnelling isn't calculated again for the mean values without four-phonon scattering and with one isotope of each element, but is held at 0.60 W/(m K).", "By the fitted force constants, the lowest optical mode at Γ is 92 cm⁻¹, moving the atoms mostly along b, with 89% of its kinetic energy on Ba; and the lowest mode of the waves that double the cell, at the zone-boundary point q = (1, 0, 0) ≡ (0, 1, 0), is 65 cm⁻¹, moving the atoms mostly along a, with 63% of its kinetic energy on Ba, 23% on Fe (13% on Fe2) and 12% on O. A mode can be low because its atoms are heavy, so these shares needn't show which atom is held most loosely.", "A separate calculation of its harmonic spectrum, by frozen waves, found no imaginary mode at its own wavevectors.", "The remaining notes are on the crystal's structure and ground state.", "The crystal comes out as a metal with its U, which suits insulators: a U favours moments, and an order of charges or orbitals that would open a gap can be missed."]}, "run_times": {"this_property": ["Drawing of randomly displaced supercells: 3 s on 4 vCPUs (AMD EPYC).", "r²SCAN+U single point, 42 runs (spin-polarised): from 3.9 min (114 atoms, 18 k-points) to 24 min (190 atoms, 18 k-points) on 16 vCPUs, summing to 6.7 h.", "phono3py and FourPhonon, phonon Boltzmann transport with three-phonon scattering and randomly sampled four-phonon processes, after a fit of force constants to given forces (19 atoms, 390 three-phonon q-points): 3.4 min on 16 vCPUs (Intel Xeon).", "Together these used 108 vCPU-hours."]}}